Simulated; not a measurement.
{"material": "amorphous Sc₀.₈Mg₀.₂O₁.₄ on 4H-SiC", "family": "amorphous insulators on GaN and silicon carbide", "design": {"channel": "4H-SiC", "host": "Sc", "guest": "Mg", "share": 0.2, "nitrogen": 0}, "what": "one periodic stack of amorphous Sc₀.₈Mg₀.₂O₁.₄ and 4H-SiC(0001), with two interfaces", "formula": "Mg9Sc36C120H24O75Si120", "method": "Quenched from the melt with the learned potential PET-MAD, and partly relaxed in r²SCAN with the channel's inner planes held. The barriers use this stack's line-up, HSE06 edges for the channel, and dielectric-dependent PBE0 edges for the vibrating glass. The channel is two mirrored halves, whose backs are capped with hydrogen and face each other across a gap.", "check_against_measurements": {"summary": "Barriers for holes were compared with 18 photoemission values from three groups, mostly of simple oxides on GaN. A change of insulator within one group's values was 0.63 eV off, against 1.03 eV for predicting no change, but among the metal oxides alone it was hardly better than predicting no change. Barriers for electrons failed the same check (1.6 eV off, no better than no change), and oxynitrides, the interface's own dipole and the other properties are unchecked.", "properties": {"barrier for holes": {"bar": "missed, with an error in a change of 0.63 eV, where 0.5 was allowed and predicting no change gives 1.03", "least_change_taken_as_resolved": "0.65 eV"}}, "failed": {"barrier for electrons": "an error in a change of 1.63 eV, against a bar of 0.50 and 1.60 for predicting no change"}}, "known_limit": "Against 12 measured cases on GaN and SiC, ten of this method's conduction edges were within about 0.8 eV, as often high as low. MgO's was about 3 eV too low, and that of an oxide of Al and Ti 1.5 eV too high. So a change in the barrier for electrons between insulators was no better than predicting none.", "caveats": ["By our own rule, a cell is partly crystallised if its cations' strongest Bragg peak is over half a perfect crystal's. Glassy ones have 0.15 to 0.4 of it, and some lie between.", "The hybrid's gaps of these glasses can miss those of real films by about 2 eV either way. Silica's is 9.9 eV against a measured 8.9 (Afanas'ev and Stesmans, 2000), and MgO's barriers on GaN are 2.3 eV for holes and 0.1 for electrons, against a measured 1.2 and 2.8 (Supardan and colleagues, 2019)."], "quench_ps": 13.8, "partly_crystallised": false, "strongest_bragg_peak_of_the_cations": 0.424, "barriers_ev": {"electrons": 0.591, "holes": 2.237}, "r2scan_gap_at_one_k_point_ev": 2.792, "largest_force_left_ev_angstrom": 0.415, "structure_from_learned_potential": {"lattice_angstrom": [[9.228, 5.328, 0.0], [-9.228, 5.328, 0.0], [0.0, 0.0, 46.221]], "sites_fractional": [["Si", 0.0042, 0.503, 0.5931], ["Si", 0.1623, 0.8373, 0.5933], ["Si", 0.9957, 0.0022, 0.594], ["Si", 0.1656, 0.3337, 0.5934], ["Si", 0.333, 0.6732, 0.5911], ["Si", 0.3336, 0.172, 0.5937], ["Si", 0.4985, 0.5011, 0.5938], ["Si", 0.6633, 0.8364, 0.593], ["Si", 0.4972, 0.0046, 0.5929], ["Si", 0.6674, 0.3375, 0.5936], ["Si", 0.8319, 0.67, 0.5935], ["Si", 0.8303, 0.1702, 0.5941], ["C", 0.1653, 0.6715, 0.579], ["C", 0.3308, 0.0031, 0.5797], ["C", 0.1652, 0.1674, 0.5801], ["C", 0.3328, 0.5028, 0.5796], ["C", 0.4999, 0.8391, 0.5789], ["C", 0.5005, 0.3364, 0.5797], ["C", 0.6649, 0.669, 0.5801], ["C", 0.8305, 0.0031, 0.5798], ["C", 0.6647, 0.17, 0.5797], ["C", 0.835, 0.5036, 0.5803], ["C", 0.9965, 0.8357, 0.5796], ["C", 0.9989, 0.3343, 0.5797], ["Si", 0.166, 0.6675, 0.5383], ["Si", 0.3328, 0.0006, 0.5387], ["Si", 0.1662, 0.1665, 0.5389], ["Si", 0.3333, 0.5001, 0.5386], ["Si", 0.5003, 0.8347, 0.5382], ["Si", 0.5, 0.3337, 0.5387], ["Si", 0.6664, 0.667, 0.5388], ["Si", 0.8329, 0.0006, 0.5388], ["Si", 0.6663, 0.1672, 0.5387], ["Si", 0.8336, 0.5006, 0.5389], ["Si", 0.9992, 0.8337, 0.5387], ["Si", 0.9997, 0.3332, 0.5388], ["C", 0.1667, 0.5, 0.5249], ["C", 0.3333, 0.8333, 0.5249], ["C", 0.1667, 1.0, 0.5249], ["C", 0.3333, 0.3333, 0.5249], ["C", 0.5, 0.6667, 0.5249], ["C", 0.5, 0.1667, 0.5249], ["C", 0.6667, 0.5, 0.5249], ["C", 0.8333, 0.8333, 0.5249], ["C", 0.6667, 1.0, 0.5249], ["C", 0.8333, 0.3333, 0.5249], ["C", 0.0, 0.6667, 0.5249], ["C", 0.0, 0.1667, 0.5249], ["Si", 0.1667, 0.5, 0.484], ["Si", 0.3333, 0.8333, 0.484], ["Si", 0.1667, 1.0, 0.484], ["Si", 0.3333, 0.3333, 0.484], ["Si", 0.5, 0.6667, 0.484], ["Si", 0.5, 0.1667, 0.484], ["Si", 0.6667, 0.5, 0.484], ["Si", 0.8333, 0.8333, 0.484], ["Si", 0.6667, 1.0, 0.484], ["Si", 0.8333, 0.3333, 0.484], ["Si", 0.0, 0.6667, 0.484], ["Si", 0.0, 0.1667, 0.484], ["C", 0.1667, 0.6667, 0.4703], ["C", 0.3333, 0.0, 0.4703], ["C", 0.1667, 0.1667, 0.4703], ["C", 0.3333, 0.5, 0.4703], ["C", 0.5, 0.8333, 0.4703], ["C", 0.5, 0.3333, 0.4703], ["C", 0.6667, 0.6667, 0.4703], ["C", 0.8333, 0.0, 0.4703], ["C", 0.6667, 0.1667, 0.4703], ["C", 0.8333, 0.5, 0.4703], ["C", 0.0, 0.8333, 0.4703], ["C", 0.0, 0.3333, 0.4703], ["Si", 0.1667, 0.6667, 0.4295], ["Si", 0.3333, 0.0, 0.4295], ["Si", 0.1667, 0.1667, 0.4295], ["Si", 0.3333, 0.5, 0.4295], ["Si", 0.5, 0.8333, 0.4295], ["Si", 0.5, 0.3333, 0.4295], ["Si", 0.6667, 0.6667, 0.4295], ["Si", 0.8333, 0.0, 0.4295], ["Si", 0.6667, 0.1667, 0.4295], ["Si", 0.8333, 0.5, 0.4295], ["Si", 0.0, 0.8333, 0.4295], ["Si", 0.0, 0.3333, 0.4295], ["C", 1.0, 0.5, 0.416], ["C", 0.1667, 0.8333, 0.416], ["C", 0.0, 0.0, 0.416], ["C", 0.1667, 0.3333, 0.416], ["C", 0.3333, 0.6667, 0.416], ["C", 0.3333, 0.1667, 0.416], ["C", 0.5, 0.5, 0.416], ["C", 0.6667, 0.8333, 0.416], ["C", 0.5, 1.0, 0.416], ["C", 0.6667, 0.3333, 0.416], ["C", 0.8333, 0.6667, 0.416], ["C", 0.8333, 0.1667, 0.416], ["Si", 1.0, 0.5, 0.375], ["Si", 0.1667, 0.8333, 0.375], ["Si", 0.0, 0.0, 0.375], ["Si", 0.1667, 0.3333, 0.375], ["Si", 0.3333, 0.6667, 0.375], ["Si", 0.3333, 0.1667, 0.375], ["Si", 0.5, 0.5, 0.375], ["Si", 0.6667, 0.8333, 0.375], ["Si", 0.5, 1.0, 0.375], ["Si", 0.6667, 0.3333, 0.375], ["Si", 0.8333, 0.6667, 0.375], ["Si", 0.8333, 0.1667, 0.375], ["C", 0.1667, 0.6667, 0.3614], ["C", 0.3333, 0.0, 0.3614], ["C", 0.1667, 0.1667, 0.3614], ["C", 0.3333, 0.5, 0.3614], ["C", 0.5, 0.8333, 0.3614], ["C", 0.5, 0.3333, 0.3614], ["C", 0.6667, 0.6667, 0.3614], ["C", 0.8333, 0.0, 0.3614], ["C", 0.6667, 0.1667, 0.3614], ["C", 0.8333, 0.5, 0.3614], ["C", 0.0, 0.8333, 0.3614], ["C", 0.0, 0.3333, 0.3614], ["H", 0.1667, 0.6667, 0.3382], ["H", 0.3333, 0.0, 0.3382], ["H", 0.1667, 0.1667, 0.3382], ["H", 0.3333, 0.5, 0.3382], ["H", 0.5, 0.8333, 0.3382], ["H", 0.5, 0.3333, 0.3382], ["H", 0.6667, 0.6667, 0.3382], ["H", 0.8333, 0.0, 0.3382], ["H", 0.6667, 0.1667, 0.3382], ["H", 0.8333, 0.5, 0.3382], ["H", 0.0, 0.8333, 0.3382], ["H", 0.0, 0.3333, 0.3382], ["Si", 0.0021, 0.5, 0.9999], ["Si", 0.1737, 0.8377, 0.9993], ["Si", 0.0029, 0.9967, 0.001], ["Si", 0.1675, 0.33, 0.0002], ["Si", 0.3367, 0.6653, 0.998], ["Si", 0.3373, 0.1713, 0.9998], ["Si", 0.5021, 0.5029, 0.0018], ["Si", 0.672, 0.836, 0.9994], ["Si", 0.505, 0.0036, 0.9982], ["Si", 0.6702, 0.3375, 0.9999], ["Si", 0.8369, 0.6679, 0.9995], ["Si", 0.836, 0.168, 0.0008], ["C", 0.1711, 0.6684, 0.0122], ["C", 0.3387, 0.0042, 0.0128], ["C", 0.1691, 0.1658, 0.0137], ["C", 0.3327, 0.4994, 0.0137], ["C", 0.5023, 0.8343, 0.012], ["C", 0.5027, 0.3353, 0.0137], ["C", 0.6706, 0.6697, 0.0137], ["C", 0.8369, 0.001, 0.0135], ["C", 0.6687, 0.1688, 0.0133], ["C", 0.8364, 0.5015, 0.0136], ["C", 0.0045, 0.8324, 0.0139], ["C", 0.0029, 0.3338, 0.014], ["Si", 0.1676, 0.6671, 0.0538], ["Si", 0.3344, 0.0008, 0.0541], ["Si", 0.1672, 0.1665, 0.0546], ["Si", 0.3328, 0.5002, 0.0545], ["Si", 0.5, 0.8334, 0.0537], ["Si", 0.5004, 0.3333, 0.0546], ["Si", 0.6676, 0.6676, 0.0545], ["Si", 0.8337, 0.9999, 0.0545], ["Si", 0.6666, 0.1669, 0.0543], ["Si", 0.8339, 0.5002, 0.0544], ["Si", 0.0008, 0.8329, 0.0545], ["Si", 0.0005, 0.3335, 0.0546], ["C", 0.1667, 0.5, 0.068], ["C", 0.3333, 0.8333, 0.068], ["C", 0.1667, 1.0, 0.068], ["C", 0.3333, 0.3333, 0.068], ["C", 0.5, 0.6667, 0.068], ["C", 0.5, 0.1667, 0.068], ["C", 0.6667, 0.5, 0.068], ["C", 0.8333, 0.8333, 0.068], ["C", 0.6667, 1.0, 0.068], ["C", 0.8333, 0.3333, 0.068], ["C", 0.0, 0.6667, 0.068], ["C", 0.0, 0.1667, 0.068], ["Si", 0.1667, 0.5, 0.1089], ["Si", 0.3333, 0.8333, 0.1089], ["Si", 0.1667, 1.0, 0.1089], ["Si", 0.3333, 0.3333, 0.1089], ["Si", 0.5, 0.6667, 0.1089], ["Si", 0.5, 0.1667, 0.1089], ["Si", 0.6667, 0.5, 0.1089], ["Si", 0.8333, 0.8333, 0.1089], ["Si", 0.6667, 1.0, 0.1089], ["Si", 0.8333, 0.3333, 0.1089], ["Si", 0.0, 0.6667, 0.1089], ["Si", 0.0, 0.1667, 0.1089], ["C", 0.1667, 0.6667, 0.1226], ["C", 0.3333, 0.0, 0.1226], ["C", 0.1667, 0.1667, 0.1226], ["C", 0.3333, 0.5, 0.1226], ["C", 0.5, 0.8333, 0.1226], ["C", 0.5, 0.3333, 0.1226], ["C", 0.6667, 0.6667, 0.1226], ["C", 0.8333, 0.0, 0.1226], ["C", 0.6667, 0.1667, 0.1226], ["C", 0.8333, 0.5, 0.1226], ["C", 0.0, 0.8333, 0.1226], ["C", 0.0, 0.3333, 0.1226], ["Si", 0.1667, 0.6667, 0.1634], ["Si", 0.3333, 0.0, 0.1634], ["Si", 0.1667, 0.1667, 0.1634], ["Si", 0.3333, 0.5, 0.1634], ["Si", 0.5, 0.8333, 0.1634], ["Si", 0.5, 0.3333, 0.1634], ["Si", 0.6667, 0.6667, 0.1634], ["Si", 0.8333, 0.0, 0.1634], ["Si", 0.6667, 0.1667, 0.1634], ["Si", 0.8333, 0.5, 0.1634], ["Si", 0.0, 0.8333, 0.1634], ["Si", 0.0, 0.3333, 0.1634], ["C", 1.0, 0.5, 0.1769], ["C", 0.1667, 0.8333, 0.1769], ["C", 0.0, 0.0, 0.1769], ["C", 0.1667, 0.3333, 0.1769], ["C", 0.3333, 0.6667, 0.1769], ["C", 0.3333, 0.1667, 0.1769], ["C", 0.5, 0.5, 0.1769], ["C", 0.6667, 0.8333, 0.1769], ["C", 0.5, 1.0, 0.1769], ["C", 0.6667, 0.3333, 0.1769], ["C", 0.8333, 0.6667, 0.1769], ["C", 0.8333, 0.1667, 0.1769], ["Si", 1.0, 0.5, 0.2179], ["Si", 0.1667, 0.8333, 0.2179], ["Si", 0.0, 0.0, 0.2179], ["Si", 0.1667, 0.3333, 0.2179], ["Si", 0.3333, 0.6667, 0.2179], ["Si", 0.3333, 0.1667, 0.2179], ["Si", 0.5, 0.5, 0.2179], ["Si", 0.6667, 0.8333, 0.2179], ["Si", 0.5, 1.0, 0.2179], ["Si", 0.6667, 0.3333, 0.2179], ["Si", 0.8333, 0.6667, 0.2179], ["Si", 0.8333, 0.1667, 0.2179], ["C", 0.1667, 0.6667, 0.2315], ["C", 0.3333, 0.0, 0.2315], ["C", 0.1667, 0.1667, 0.2315], ["C", 0.3333, 0.5, 0.2315], ["C", 0.5, 0.8333, 0.2315], ["C", 0.5, 0.3333, 0.2315], ["C", 0.6667, 0.6667, 0.2315], ["C", 0.8333, 0.0, 0.2315], ["C", 0.6667, 0.1667, 0.2315], ["C", 0.8333, 0.5, 0.2315], ["C", 0.0, 0.8333, 0.2315], ["C", 0.0, 0.3333, 0.2315], ["H", 0.1667, 0.6667, 0.2547], ["H", 0.3333, 0.0, 0.2547], ["H", 0.1667, 0.1667, 0.2547], ["H", 0.3333, 0.5, 0.2547], ["H", 0.5, 0.8333, 0.2547], ["H", 0.5, 0.3333, 0.2547], ["H", 0.6667, 0.6667, 0.2547], ["H", 0.8333, 0.0, 0.2547], ["H", 0.6667, 0.1667, 0.2547], ["H", 0.8333, 0.5, 0.2547], ["H", 0.0, 0.8333, 0.2547], ["H", 0.0, 0.3333, 0.2547], ["O", 0.0069, 0.6618, 0.9113], ["O", 0.4109, 0.1645, 0.7485], ["O", 0.4942, 0.0354, 0.8658], ["Sc", 0.1152, 0.1489, 0.7024], ["Mg", 0.708, 0.9766, 0.7113], ["Sc", 0.5411, 0.3921, 0.937], ["O", 0.8196, 0.1752, 0.8504], ["O", 0.0723, 0.333, 0.7449], ["Sc", 0.4312, 0.3377, 0.7696], ["O", 0.9278, 0.1521, 0.6958], ["O", 0.2877, 0.6804, 0.7979], ["O", 0.5048, 0.2166, 0.9124], ["Mg", 0.4255, 0.0459, 0.7142], ["Mg", 0.4582, 0.6653, 0.8132], ["O", 0.7777, 0.2121, 0.9098], ["O", 0.337, 0.6468, 0.9621], ["O", 0.4888, 0.0059, 0.629], ["Sc", 0.1375, 0.512, 0.771], ["Sc", 0.0973, 0.5855, 0.8865], ["O", 0.1117, 0.1814, 0.8634], ["O", 0.331, 0.1653, 0.841], ["O", 0.5484, 0.5424, 0.9129], ["O", 0.1774, 0.0111, 0.9148], ["O", 0.6761, 0.8429, 0.9636], ["Sc", 0.9715, 0.3563, 0.7092], ["O", 0.8135, 0.8434, 0.6763], ["O", 0.8939, 0.999, 0.8024], ["Mg", 0.832, 0.3352, 0.9447], ["Mg", 0.829, 0.0162, 0.6531], ["Sc", 0.1401, 0.6949, 0.8254], ["O", 0.5028, 0.4961, 0.6293], ["O", 0.9796, 0.9951, 0.6292], ["O", 0.2704, 0.723, 0.8625], ["Sc", 0.1086, 0.1377, 0.9377], ["O", 0.1621, 0.3172, 0.9643], ["O", 0.8307, 0.1693, 0.9656], ["Sc", 0.1986, 0.5078, 0.6492], ["Sc", 0.986, 0.8465, 0.6582], ["Sc", 0.5245, 0.6755, 0.9378], ["O", 0.818, 0.1676, 0.6294], ["O", 0.6749, 0.3496, 0.9643], ["O", 0.0075, 0.9866, 0.9655], ["Sc", 0.73, 0.0184, 0.9336], ["Sc", 0.6217, 0.1808, 0.7684], ["Mg", 0.8605, 0.5111, 0.649], ["O", 0.5863, 0.8247, 0.8401], ["O", 0.5141, 0.0258, 0.797], ["O", 0.3435, 0.1814, 0.6293], ["O", 0.8456, 0.6747, 0.9646], ["Sc", 0.811, 0.5464, 0.7068], ["O", 0.6796, 0.3442, 0.6293], ["O", 0.9793, 0.6736, 0.6822], ["O", 0.5866, 0.0385, 0.736], ["Sc", 0.0205, 0.1765, 0.7754], ["Sc", 0.8943, 0.3413, 0.8218], ["O", 0.0797, 0.8548, 0.8456], ["O", 0.6637, 0.3209, 0.8409], ["Sc", 0.4396, 0.8346, 0.7579], ["O", 0.7943, 0.66, 0.7396], ["O", 0.4517, 0.6452, 0.6731], ["O", 0.0932, 0.4137, 0.9061], ["O", 0.3313, 0.8588, 0.6819], ["Sc", 0.8922, 0.6165, 0.7719], ["Sc", 0.369, 0.046, 0.9378], ["O", 0.8123, 0.3649, 0.6847], ["Sc", 0.3119, 0.0067, 0.6543], ["Sc", 0.1832, 0.0393, 0.8688], ["Sc", 0.449, 0.3395, 0.6632], ["Sc", 0.6477, 0.6691, 0.6569], ["O", 0.8052, 0.1938, 0.7868], ["O", 0.2645, 0.8808, 0.7382], ["O", 0.1698, 0.3388, 0.6286], ["O", 0.6323, 0.3745, 0.7806], ["O", 0.9908, 0.5325, 0.7954], ["Sc", 0.2461, 0.2888, 0.8264], ["Sc", 0.0105, 0.7959, 0.9386], ["O", 0.0964, 0.345, 0.8057], ["Sc", 0.7013, 0.9907, 0.8114], ["O", 0.5871, 0.8076, 0.7832], ["O", 0.2245, 0.1903, 0.7874], ["O", 0.1543, 0.8496, 0.6287], ["Sc", 0.6709, 0.1903, 0.6582], ["O", 0.6501, 0.0044, 0.6741], ["O", 0.0601, 0.8201, 0.7856], ["O", 0.5624, 0.85, 0.9114], ["O", 0.4822, 0.1715, 0.6784], ["O", 0.5077, 0.0117, 0.9625], ["O", 0.7799, 0.6571, 0.8041], ["O", 0.0007, 0.5125, 0.8498], ["O", 0.0676, 0.0588, 0.7417], ["Sc", 0.9602, 0.2191, 0.8838], ["O", 0.5019, 0.5086, 0.9668], ["O", 0.83, 0.6686, 0.6298], ["O", 0.4608, 0.5057, 0.7468], ["O", 0.1557, 0.0096, 0.6802], ["O", 0.4427, 0.4637, 0.8137], ["Mg", 0.1598, 0.4806, 0.9455], ["O", 0.2819, 0.6442, 0.7387], ["Sc", 0.6465, 0.222, 0.8796], ["Sc", 0.6391, 0.695, 0.7546], ["Mg", 0.4815, 0.1262, 0.8296], ["Sc", 0.9401, 0.8492, 0.8155], ["O", 0.3306, 0.6849, 0.6264], ["Sc", 0.3698, 0.5516, 0.7115], ["Sc", 0.4808, 0.8476, 0.8719], ["O", 0.5682, 0.7797, 0.7265], ["O", 0.0015, 0.4874, 0.9647], ["O", 0.1527, 0.5141, 0.6909], ["O", 0.9712, 0.537, 0.7351], ["O", 0.1876, 0.8542, 0.9636], ["O", 0.3415, 0.1841, 0.9633], ["Mg", 0.6355, 0.4655, 0.8195], ["Sc", 0.1664, 0.7103, 0.7095], ["O", 0.927, 0.0721, 0.915], ["Sc", 0.1986, 0.0036, 0.7608], ["Sc", 0.4766, 0.8342, 0.6565], ["O", 0.6512, 0.8335, 0.6288], ["O", 0.0197, 0.5071, 0.6288], ["O", 0.3025, 0.3403, 0.6921], ["O", 0.6397, 0.5049, 0.6807]]}, "structure_after_r2scan": {"lattice_angstrom": [[9.228, 5.328, 0.0], [-9.228, 5.328, 0.0], [0.0, 0.0, 46.221]], "sites_fractional": [["Si", 0.9993, 0.4996, 0.5923], ["Si", 0.1625, 0.8347, 0.5932], ["Si", 0.9964, 0.9994, 0.5938], ["Si", 0.1651, 0.3315, 0.5927], ["Si", 0.3321, 0.6676, 0.592], ["Si", 0.3334, 0.1693, 0.5935], ["Si", 0.498, 0.4985, 0.5935], ["Si", 0.6634, 0.8333, 0.5928], ["Si", 0.4978, 0.0011, 0.5928], ["Si", 0.6649, 0.3324, 0.5935], ["Si", 0.8325, 0.6684, 0.5927], ["Si", 0.8304, 0.167, 0.5938], ["C", 0.1651, 0.6682, 0.5795], ["C", 0.3314, 0.0008, 0.5799], ["C", 0.1652, 0.1651, 0.58], ["C", 0.3326, 0.5003, 0.5794], ["C", 0.4981, 0.8348, 0.5793], ["C", 0.4997, 0.3338, 0.5796], ["C", 0.6649, 0.6665, 0.5798], ["C", 0.831, 0.0007, 0.5798], ["C", 0.6644, 0.1667, 0.5796], ["C", 0.8319, 0.5002, 0.5799], ["C", 0.9974, 0.8339, 0.5793], ["C", 0.998, 0.3323, 0.5794], ["Si", 0.1663, 0.667, 0.5385], ["Si", 0.3329, 0.0002, 0.5387], ["Si", 0.1663, 0.166, 0.5388], ["Si", 0.3334, 0.4999, 0.5386], ["Si", 0.4997, 0.8338, 0.5384], ["Si", 0.4999, 0.3333, 0.5387], ["Si", 0.6664, 0.6666, 0.5387], ["Si", 0.833, 0.0001, 0.5388], ["Si", 0.6663, 0.1666, 0.5387], ["Si", 0.833, 0.5, 0.5386], ["Si", 0.9994, 0.8335, 0.5385], ["Si", 0.9994, 0.3328, 0.5386], ["C", 0.1667, 0.5, 0.5249], ["C", 0.3333, 0.8333, 0.5249], ["C", 0.1667, 1.0, 0.5249], ["C", 0.3333, 0.3333, 0.5249], ["C", 0.5, 0.6667, 0.5249], ["C", 0.5, 0.1667, 0.5249], ["C", 0.6667, 0.5, 0.5249], ["C", 0.8333, 0.8333, 0.5249], ["C", 0.6667, 1.0, 0.5249], ["C", 0.8333, 0.3333, 0.5249], ["C", 0.0, 0.6667, 0.5249], ["C", 0.0, 0.1667, 0.5249], ["Si", 0.1667, 0.5, 0.484], ["Si", 0.3333, 0.8333, 0.484], ["Si", 0.1667, 1.0, 0.484], ["Si", 0.3333, 0.3333, 0.484], ["Si", 0.5, 0.6667, 0.484], ["Si", 0.5, 0.1667, 0.484], ["Si", 0.6667, 0.5, 0.484], ["Si", 0.8333, 0.8333, 0.484], ["Si", 0.6667, 1.0, 0.484], ["Si", 0.8333, 0.3333, 0.484], ["Si", 0.0, 0.6667, 0.484], ["Si", 0.0, 0.1667, 0.484], ["C", 0.1667, 0.6667, 0.4703], ["C", 0.3333, 0.0, 0.4703], ["C", 0.1667, 0.1667, 0.4703], ["C", 0.3333, 0.5, 0.4703], ["C", 0.5, 0.8333, 0.4703], ["C", 0.5, 0.3333, 0.4703], ["C", 0.6667, 0.6667, 0.4703], ["C", 0.8333, 0.0, 0.4703], ["C", 0.6667, 0.1667, 0.4703], ["C", 0.8333, 0.5, 0.4703], ["C", 0.0, 0.8333, 0.4703], ["C", 0.0, 0.3333, 0.4703], ["Si", 0.1667, 0.6667, 0.4295], ["Si", 0.3333, 0.0, 0.4295], ["Si", 0.1667, 0.1667, 0.4295], ["Si", 0.3333, 0.5, 0.4295], ["Si", 0.5, 0.8333, 0.4295], ["Si", 0.5, 0.3333, 0.4295], ["Si", 0.6667, 0.6667, 0.4295], ["Si", 0.8333, 0.0, 0.4295], ["Si", 0.6667, 0.1667, 0.4295], ["Si", 0.8333, 0.5, 0.4295], ["Si", 0.0, 0.8333, 0.4295], ["Si", 0.0, 0.3333, 0.4295], ["C", 1.0, 0.5, 0.416], ["C", 0.1667, 0.8333, 0.416], ["C", 0.0, 0.0, 0.416], ["C", 0.1667, 0.3333, 0.416], ["C", 0.3333, 0.6667, 0.416], ["C", 0.3333, 0.1667, 0.416], ["C", 0.5, 0.5, 0.416], ["C", 0.6667, 0.8333, 0.416], ["C", 0.5, 1.0, 0.416], ["C", 0.6667, 0.3333, 0.416], ["C", 0.8333, 0.6667, 0.416], ["C", 0.8333, 0.1667, 0.416], ["Si", 1.0, 0.5, 0.375], ["Si", 0.1667, 0.8333, 0.375], ["Si", 0.0, 0.0, 0.375], ["Si", 0.1667, 0.3333, 0.375], ["Si", 0.3333, 0.6667, 0.375], ["Si", 0.3333, 0.1667, 0.375], ["Si", 0.5, 0.5, 0.375], ["Si", 0.6667, 0.8333, 0.375], ["Si", 0.5, 1.0, 0.375], ["Si", 0.6667, 0.3333, 0.375], ["Si", 0.8333, 0.6667, 0.375], ["Si", 0.8333, 0.1667, 0.375], ["C", 0.1667, 0.6667, 0.3614], ["C", 0.3333, 0.0, 0.3614], ["C", 0.1667, 0.1667, 0.3614], ["C", 0.3333, 0.5, 0.3614], ["C", 0.5, 0.8333, 0.3614], ["C", 0.5, 0.3333, 0.3614], ["C", 0.6667, 0.6667, 0.3614], ["C", 0.8333, 0.0, 0.3614], ["C", 0.6667, 0.1667, 0.3614], ["C", 0.8333, 0.5, 0.3614], ["C", 0.0, 0.8333, 0.3614], ["C", 0.0, 0.3333, 0.3614], ["H", 0.1667, 0.6667, 0.3382], ["H", 0.3333, 0.0, 0.3382], ["H", 0.1667, 0.1667, 0.3382], ["H", 0.3333, 0.5, 0.3382], ["H", 0.5, 0.8333, 0.3382], ["H", 0.5, 0.3333, 0.3382], ["H", 0.6667, 0.6667, 0.3382], ["H", 0.8333, 0.0, 0.3382], ["H", 0.6667, 0.1667, 0.3382], ["H", 0.8333, 0.5, 0.3382], ["H", 0.0, 0.8333, 0.3382], ["H", 0.0, 0.3333, 0.3382], ["Si", 0.9995, 0.4976, 0.9998], ["Si", 0.1716, 0.8354, 0.9995], ["Si", 0.0008, 0.9946, 0.001], ["Si", 0.166, 0.3273, 0.0002], ["Si", 0.3339, 0.6623, 0.9983], ["Si", 0.3358, 0.1699, 0.0001], ["Si", 0.5015, 0.5017, 0.0023], ["Si", 0.6696, 0.8335, 0.9996], ["Si", 0.5038, 0.0015, 0.9983], ["Si", 0.6683, 0.3359, 0.9996], ["Si", 0.8354, 0.6662, 0.9993], ["Si", 0.8344, 0.1662, 0.0006], ["C", 0.1689, 0.6664, 0.0121], ["C", 0.3374, 0.0026, 0.0127], ["C", 0.1674, 0.1636, 0.0137], ["C", 0.3314, 0.4972, 0.0138], ["C", 0.5002, 0.8322, 0.012], ["C", 0.5016, 0.3338, 0.0138], ["C", 0.6699, 0.6686, 0.0138], ["C", 0.8353, 0.9993, 0.0134], ["C", 0.6674, 0.1674, 0.0132], ["C", 0.8346, 0.4998, 0.0134], ["C", 0.003, 0.8309, 0.0138], ["C", 0.0018, 0.3321, 0.0138], ["Si", 0.1671, 0.6665, 0.0538], ["Si", 0.3342, 0.0006, 0.054], ["Si", 0.1668, 0.1661, 0.0546], ["Si", 0.3323, 0.4996, 0.0545], ["Si", 0.4996, 0.8329, 0.0537], ["Si", 0.5003, 0.333, 0.0546], ["Si", 0.6677, 0.6675, 0.0545], ["Si", 0.8334, 0.9996, 0.0544], ["Si", 0.6665, 0.1668, 0.0542], ["Si", 0.8335, 0.4999, 0.0542], ["Si", 0.0004, 0.8324, 0.0544], ["Si", 0.0003, 0.3331, 0.0544], ["C", 0.1667, 0.5, 0.068], ["C", 0.3333, 0.8333, 0.068], ["C", 0.1667, 1.0, 0.068], ["C", 0.3333, 0.3333, 0.068], ["C", 0.5, 0.6667, 0.068], ["C", 0.5, 0.1667, 0.068], ["C", 0.6667, 0.5, 0.068], ["C", 0.8333, 0.8333, 0.068], ["C", 0.6667, 1.0, 0.068], ["C", 0.8333, 0.3333, 0.068], ["C", 0.0, 0.6667, 0.068], ["C", 0.0, 0.1667, 0.068], ["Si", 0.1667, 0.5, 0.1089], ["Si", 0.3333, 0.8333, 0.1089], ["Si", 0.1667, 1.0, 0.1089], ["Si", 0.3333, 0.3333, 0.1089], ["Si", 0.5, 0.6667, 0.1089], ["Si", 0.5, 0.1667, 0.1089], ["Si", 0.6667, 0.5, 0.1089], ["Si", 0.8333, 0.8333, 0.1089], ["Si", 0.6667, 1.0, 0.1089], ["Si", 0.8333, 0.3333, 0.1089], ["Si", 0.0, 0.6667, 0.1089], ["Si", 0.0, 0.1667, 0.1089], ["C", 0.1667, 0.6667, 0.1226], ["C", 0.3333, 0.0, 0.1226], ["C", 0.1667, 0.1667, 0.1226], ["C", 0.3333, 0.5, 0.1226], ["C", 0.5, 0.8333, 0.1226], ["C", 0.5, 0.3333, 0.1226], ["C", 0.6667, 0.6667, 0.1226], ["C", 0.8333, 0.0, 0.1226], ["C", 0.6667, 0.1667, 0.1226], ["C", 0.8333, 0.5, 0.1226], ["C", 0.0, 0.8333, 0.1226], ["C", 0.0, 0.3333, 0.1226], ["Si", 0.1667, 0.6667, 0.1634], ["Si", 0.3333, 0.0, 0.1634], ["Si", 0.1667, 0.1667, 0.1634], ["Si", 0.3333, 0.5, 0.1634], ["Si", 0.5, 0.8333, 0.1634], ["Si", 0.5, 0.3333, 0.1634], ["Si", 0.6667, 0.6667, 0.1634], ["Si", 0.8333, 0.0, 0.1634], ["Si", 0.6667, 0.1667, 0.1634], ["Si", 0.8333, 0.5, 0.1634], ["Si", 0.0, 0.8333, 0.1634], ["Si", 0.0, 0.3333, 0.1634], ["C", 1.0, 0.5, 0.1769], ["C", 0.1667, 0.8333, 0.1769], ["C", 0.0, 0.0, 0.1769], ["C", 0.1667, 0.3333, 0.1769], ["C", 0.3333, 0.6667, 0.1769], ["C", 0.3333, 0.1667, 0.1769], ["C", 0.5, 0.5, 0.1769], ["C", 0.6667, 0.8333, 0.1769], ["C", 0.5, 1.0, 0.1769], ["C", 0.6667, 0.3333, 0.1769], ["C", 0.8333, 0.6667, 0.1769], ["C", 0.8333, 0.1667, 0.1769], ["Si", 1.0, 0.5, 0.2179], ["Si", 0.1667, 0.8333, 0.2179], ["Si", 0.0, 0.0, 0.2179], ["Si", 0.1667, 0.3333, 0.2179], ["Si", 0.3333, 0.6667, 0.2179], ["Si", 0.3333, 0.1667, 0.2179], ["Si", 0.5, 0.5, 0.2179], ["Si", 0.6667, 0.8333, 0.2179], ["Si", 0.5, 1.0, 0.2179], ["Si", 0.6667, 0.3333, 0.2179], ["Si", 0.8333, 0.6667, 0.2179], ["Si", 0.8333, 0.1667, 0.2179], ["C", 0.1667, 0.6667, 0.2315], ["C", 0.3333, 0.0, 0.2315], ["C", 0.1667, 0.1667, 0.2315], ["C", 0.3333, 0.5, 0.2315], ["C", 0.5, 0.8333, 0.2315], ["C", 0.5, 0.3333, 0.2315], ["C", 0.6667, 0.6667, 0.2315], ["C", 0.8333, 0.0, 0.2315], ["C", 0.6667, 0.1667, 0.2315], ["C", 0.8333, 0.5, 0.2315], ["C", 0.0, 0.8333, 0.2315], ["C", 0.0, 0.3333, 0.2315], ["H", 0.1667, 0.6667, 0.2547], ["H", 0.3333, 0.0, 0.2547], ["H", 0.1667, 0.1667, 0.2547], ["H", 0.3333, 0.5, 0.2547], ["H", 0.5, 0.8333, 0.2547], ["H", 0.5, 0.3333, 0.2547], ["H", 0.6667, 0.6667, 0.2547], ["H", 0.8333, 0.0, 0.2547], ["H", 0.6667, 0.1667, 0.2547], ["H", 0.8333, 0.5, 0.2547], ["H", 0.0, 0.8333, 0.2547], ["H", 0.0, 0.3333, 0.2547], ["O", 0.0127, 0.6618, 0.9111], ["O", 0.3453, 0.1406, 0.7405], ["O", 0.48, 0.0204, 0.8653], ["Sc", 0.1466, 0.1527, 0.7044], ["Mg", 0.6846, 0.8685, 0.7026], ["Sc", 0.521, 0.3762, 0.9383], ["O", 0.8082, 0.1484, 0.8491], ["O", 0.0659, 0.3156, 0.7452], ["Sc", 0.3916, 0.2967, 0.7684], ["O", 0.9879, 0.1786, 0.6877], ["O", 0.2731, 0.6614, 0.7991], ["O", 0.4882, 0.2039, 0.9127], ["Mg", 0.3954, 0.0205, 0.7143], ["Mg", 0.4368, 0.6434, 0.8177], ["O", 0.7633, 0.2023, 0.9093], ["O", 0.3311, 0.6408, 0.9622], ["O", 0.4931, 0.0001, 0.6291], ["Sc", 0.1295, 0.4947, 0.7708], ["Sc", 0.0849, 0.5663, 0.8868], ["O", 0.0977, 0.1612, 0.8646], ["O", 0.315, 0.1426, 0.8407], ["O", 0.5158, 0.5198, 0.9134], ["O", 0.1666, 0.0025, 0.9152], ["O", 0.6702, 0.8373, 0.9638], ["Sc", 0.9827, 0.3421, 0.7076], ["O", 0.8204, 0.8423, 0.6769], ["O", 0.8782, 0.9706, 0.8041], ["Mg", 0.8259, 0.3295, 0.9446], ["Mg", 0.864, 0.041, 0.655], ["Sc", 0.1258, 0.6748, 0.8261], ["O", 0.5027, 0.4948, 0.6291], ["O", 0.984, 0.9899, 0.629], ["O", 0.2577, 0.7005, 0.8624], ["Sc", 0.0954, 0.1318, 0.9371], ["O", 0.1588, 0.3115, 0.9642], ["O", 0.8278, 0.1662, 0.9653], ["Sc", 0.1693, 0.4935, 0.6479], ["Sc", 0.9941, 0.8433, 0.6584], ["Sc", 0.5149, 0.6664, 0.9387], ["O", 0.8203, 0.1641, 0.6292], ["O", 0.6687, 0.3447, 0.9639], ["O", 0.0054, 0.9834, 0.9655], ["Sc", 0.7124, 0.0099, 0.935], ["Sc", 0.6128, 0.1468, 0.7701], ["Mg", 0.8424, 0.502, 0.6492], ["O", 0.5751, 0.804, 0.8441], ["O", 0.5123, 0.9984, 0.7997], ["O", 0.3459, 0.1763, 0.6291], ["O", 0.8434, 0.6725, 0.9643], ["Sc", 0.8142, 0.5293, 0.7066], ["O", 0.6716, 0.3329, 0.6293], ["O", 0.9799, 0.665, 0.682], ["O", 0.5375, 0.0035, 0.7391], ["Sc", 0.9953, 0.1512, 0.7758], ["Sc", 0.8865, 0.3204, 0.8216], ["O", 0.0596, 0.8299, 0.8465], ["O", 0.6544, 0.3075, 0.8422], ["Sc", 0.4394, 0.8108, 0.7612], ["O", 0.7719, 0.6211, 0.7401], ["O", 0.5067, 0.6821, 0.6793], ["O", 0.0787, 0.395, 0.9069], ["O", 0.3327, 0.8498, 0.6815], ["Sc", 0.9035, 0.6119, 0.77], ["Sc", 0.358, 0.0354, 0.9391], ["O", 0.8191, 0.352, 0.6848], ["Sc", 0.3182, 0.0017, 0.6538], ["Sc", 0.1707, 0.0194, 0.8691], ["Sc", 0.4627, 0.3348, 0.6619], ["Sc", 0.6585, 0.667, 0.6542], ["O", 0.7988, 0.1711, 0.7863], ["O", 0.2191, 0.8531, 0.7371], ["O", 0.1669, 0.336, 0.6278], ["O", 0.559, 0.2923, 0.7863], ["O", 0.9761, 0.5099, 0.7949], ["Sc", 0.2264, 0.2656, 0.8271], ["Sc", 0.0081, 0.7927, 0.9387], ["O", 0.0801, 0.3245, 0.8061], ["Sc", 0.6891, 0.9673, 0.8154], ["O", 0.5741, 0.7777, 0.7884], ["O", 0.1957, 0.1604, 0.7881], ["O", 0.1561, 0.8453, 0.6287], ["Sc", 0.6732, 0.1785, 0.6591], ["O", 0.6641, 0.9993, 0.6759], ["O", 0.0443, 0.8025, 0.7876], ["O", 0.5464, 0.8404, 0.9129], ["O", 0.4854, 0.1613, 0.6784], ["O", 0.5066, 0.0087, 0.9624], ["O", 0.7564, 0.6233, 0.8005], ["O", 0.9894, 0.4895, 0.85], ["O", 0.031, 0.0355, 0.7409], ["Sc", 0.9423, 0.1992, 0.884], ["O", 0.5031, 0.508, 0.9674], ["O", 0.8341, 0.669, 0.6289], ["O", 0.444, 0.4819, 0.7501], ["O", 0.1648, 0.004, 0.6804], ["O", 0.4189, 0.4441, 0.8166], ["Mg", 0.1532, 0.4732, 0.9459], ["O", 0.2795, 0.6321, 0.7395], ["Sc", 0.6237, 0.2076, 0.8806], ["Sc", 0.6275, 0.6563, 0.7623], ["Mg", 0.4742, 0.1175, 0.828], ["Sc", 0.9142, 0.8163, 0.8171], ["O", 0.3292, 0.6685, 0.6279], ["Sc", 0.3826, 0.5502, 0.7132], ["Sc", 0.4653, 0.8336, 0.8736], ["O", 0.5657, 0.7515, 0.7336], ["O", 0.9961, 0.4833, 0.9645], ["O", 0.1654, 0.5094, 0.6906], ["O", 0.9734, 0.5255, 0.7349], ["O", 0.1849, 0.8516, 0.9637], ["O", 0.3406, 0.1823, 0.9635], ["Mg", 0.6071, 0.4353, 0.8193], ["Sc", 0.1631, 0.6971, 0.7087], ["O", 0.9087, 0.0568, 0.9155], ["Sc", 0.1609, 0.9781, 0.7592], ["Sc", 0.4835, 0.831, 0.6559], ["O", 0.6499, 0.8254, 0.6282], ["O", 0.0042, 0.5012, 0.6282], ["O", 0.3302, 0.3487, 0.6923], ["O", 0.663, 0.5001, 0.6762]]}, "definitions": "The barrier for holes is the channel's valence edge less the insulator's, and that for electrons is the insulator's conduction edge less the channel's. By our own rule, the glass's valence edge passes over one filled level for every 20 anions, which in oxides usually puts it 0.2 to 0.7 eV under the highest, and with nitrogen can put it further. Its conduction edge passes over up to as many empty levels that are spread over fewer than ten atoms.", "run_times": ["r²SCAN and HSE06 on the channel's crystal (8 atoms): 8 s on 16 vCPUs (Intel Xeon).", "melt, quench and vibrations of the glass with PET-MAD, 6 runs (108 atoms): 2,223 to 2,341 s each on 4 vCPUs (AMD EPYC).", "r²SCAN relaxation of the glass in the DFT code, 6 runs (108 atoms): 92 to 402 s each on 16 vCPUs (AMD EPYC, Intel Xeon).", "levels of the glass in the DFT code, once with HSE06 and twice with dielectric-dependent PBE0, 6 runs (108 atoms): 255 to 355 s each on 16 vCPUs (AMD EPYC).", "melt and quench of the insulator on the channel with PET-MAD, 10 runs (288 atoms): 743 to 9,118 s each on 16 vCPUs (AMD EPYC, Intel Xeon).", "r²SCAN relaxation of the stack in the DFT code, 10 runs (384 atoms): 229 to 581 s each on 16 vCPUs (AMD EPYC, Intel Xeon)."]}